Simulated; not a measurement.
{"step": "Rh(acac)(cod)* → Rh(cod)* + acac*", "covered_by": "Si*, 8 in the cell, or 4.5 a nm²", "abbreviations": {"acac": "acetylacetonate, C5H7O2", "cod": "1,5-cyclooctadiene, C8H12"}, "face": "Rh(211)", "about": "Part of a network of reactions for the thermal atomic layer deposition of Rh on itself. The slab was cut from the crystal at rev-vdW-DF2's lattice (a = 3.811 Å), and is 8.4 Å thick, with its lowest 50% of atoms held. It has (111) terraces three atoms wide, between (100) steps. In rev-vdW-DF2's tests of this slab with Cl, CO and an adatom, a finer k-mesh than the energies' moved an energy of adsorption by up to 0.02 eV (1.3%), a wider cell (where the site was the same) by 0.006 eV (0.4%), and more held layers by 0.03 eV (1.7%), where the percentages are of those energies' mean size. The clean slab has no moment in rev-vdW-DF2, but r²SCAN+rVV10 has a magnetic state that is 2 meV an atom lower, which isn't used.", "method": "Plane-wave PAW DFT in our DFT code. rev-vdW-DF2 made the structures and vibrations, from starts that learned potentials proposed, and r²SCAN+rVV10, optB88-vdW and RPBE are single points on those structures. optB88-vdW is close kin to rev-vdW-DF2, so their agreement shows little. RPBE has no dispersion, so it binds large fragments too weakly, to the slab and to each other. A star marks what is adsorbed. Energies are electronic, with no zero-point energy unless they say so. PET-MAD ran with D3 dispersion. The slab is Rh120, with its lowest 60 atoms held, in a cell of 1.78 nm² by 27.5 Å, with a dipole correction. Its k-mesh is 2×2 shifted for structures and 2×2 shifted for energies, which are extrapolated from a Gaussian smearing of 0.2 eV. Each energy had a search for lower electronic states. rev-vdW-DF2's also tested for a magnet, and the other methods have spin only where it found one. In a bond or a structure the slab's atoms are marked (s) and the layer's (l), and z is from the slab's highest atom under the layer alone. Atoms count as bonded within 1.22 times the sum of their covalent radii plus 0.1 Å, and hollows of different stacking aren't told apart. Wavenumbers are with the slab held still, so by the reduced mass the stretch of a bond to one of its atoms is too low, by up to about half where that atom is much the lighter. The layer is held still too, so the stretch of a heavy atom's bond to one of its light atoms can be several times too low. The layer serves as the surface. Its atoms stay near their places in the lowest arrangement found in which all touch the slab, and none of the slab's moves by over about 1.8 Å. Each energy is taken against that layer alone. Whatever the equation names is added to the whole layer. Whether such a layer would form, or last at a process's temperature, isn't tested here. Each reactant and product is at its lowest found, in a cell of its own with the whole layer.", "the_layer_alone_in_rev-vdW-DF2": {"copies_by_their_bonds": {"Si to 5 Rh": 8}, "contacts_of_bonding_length_between_copies": {"Si–Si": 6}}, "search": "The learned potential PET-MAD began 32 scans, and refined the lowest. DFT tried 4 of its lowest paths, and a lower one may exist. Moves between sites are taken to be faster than the step.", "known_errors": ["Against 15 barriers of small molecules on Ru, Rh, Ir and NiAl, derived from measurements (three are those of functionals that match molecular beams, one of them RPBE), the mean absolute error was 0.41 eV (46% of the mean size) in rev-vdW-DF2, 0.50 (55%) in r²SCAN+rVV10, 0.35 (39%) in optB88-vdW and 0.16 (18%) in RPBE. On average rev-vdW-DF2 put the 7 from the gas 0.56 eV (77%) too low, the 5 splittings on the surface 0.29 eV (31%) too low and the 3 recombinations 0.28 eV (22%) too high. In rev-vdW-DF2, 29 differences between them of over 0.2 eV (0.87 on average) were 58% off, and 86% had the right sign. So rev-vdW-DF2 missed our pass mark (0.2 eV and 25%, with differences under 50% off and 85% right in sign). RPBE met it. Trends between faces are barely tested. No measured case had a halogen, a precursor or a large ligand, or was on Mo or a silicide.", "In all 26 whole reactions that were checked against tabulated enthalpies (of metal halides, carbonyls and RuO₄), all four methods put the way from the gaseous precursor to the film too far uphill, by a mean 1.6 to 1.9 eV a molecule (47% to 57% of the mean size). Their spread doesn't show this error, and how it's shared among the steps is unknown.", "That check is of clean faces. Among spectators only two values were checked, water's binding among O on Ru and CO's barrier to burning among O on Rh (with 0.44 of a layer, against the measured 0.5), and the mean absolute error was 0.18 eV (20% of the mean size) in rev-vdW-DF2, 0.33 (37%) in r²SCAN+rVV10, 0.18 (21%) in optB88-vdW and 0.27 (30%) in RPBE. These are too few for a pass.", "A lower arrangement may exist. A fragment that is no step's reactant has seldom had such a start.", "Of 161 random states and tops on covered faces, a search twice as long from another seed found one lower by over 0.1 eV for 29 (18%), by 1.12 eV at most, and only a higher one for 25. It found one for 1 of the 2 that had none.", "In 14 random cases with no spin in the narrower cells, VASP's r²SCAN+rVV10 gave the saddles' heights over their two ends within 0.008 eV of this program's on average (1.0% of their mean size), and 0.04 eV at worst."], "outcome": "On the lowest proposed path DFT couldn't converge this step's saddle, so the barrier is only an estimate, which may be too high or too low. The top is no stationary point: DFT relaxed it with its reacting coordinates held where PET-MAD's path was highest, and with springs on any other bond within the adsorbate that was about to part. Its distances from the slab were held too, as a first relaxation slid away from that point or was otherwise unsound. ", "top_above_the_reactants_eV": {"clean": {"rev-vdW-DF2": 0.23, "r²SCAN+rVV10": 0.29, "optB88-vdW": 0.22, "RPBE": 0.25}}, "top_above_the_free_molecule_eV": {"clean": {"rev-vdW-DF2": -3.28, "r²SCAN+rVV10": -3.96, "optB88-vdW": -3.24, "RPBE": 0.09}}, "in_rev-vdW-DF2": {"apart": {"Rh(acac)(cod)*": "Rh to 2 Si; C to 1 Rh (×3); O to 1 Si (×2)"}, "at_the_top": {"bonds_to_the_slab_Å": {"Rh1–Rh(s)": [2.72], "Rh1–Si(l)": [2.85, 2.91], "C6–Rh(s)": [2.1], "O7–Si(l)": [1.69], "C8–Rh(s)": [2.26, 2.47], "C10–Rh(s)": [2.11], "O15–Si(l)": [1.68]}, "own_bonds_Å": {"C2–C6": 1.5, "C6–O7": 1.44, "C6–C8": 1.45, "C8–C10": 1.48, "C10–C11": 1.51, "C10–O15": 1.44, "Rh1–C16": 2.08, "Rh1–C18": 2.11, "C16–C18": 1.43, "C18–C20": 1.52, "C20–C23": 1.54, "Rh1–C26": 2.09, "C23–C26": 1.51, "Rh1–C28": 2.1, "C26–C28": 1.43, "C28–C30": 1.52, "C16–C33": 1.51, "C30–C33": 1.54}, "bader_charge_e": -1.33, "bader_charges_e": {"Rh1": 0.44, "C2": 0.03, "C6": 0.39, "O7": -1.31, "C8": -0.14, "C10": 0.37, "C11": 0.02, "O15": -1.31, "C16": -0.06, "C18": -0.08, "C20": 0.05, "C23": 0.06, "C26": -0.07, "C28": -0.07, "C30": 0.05, "C33": 0.04}, "work_function_eV": {"the_layer_alone": 5.2, "with_it": 4.13}, "wavenumbers_cm-1": "20i 32 38 62 70 91 107 161 167 175 179 189 203 236 241 253 256 274 306 338 358 366 376 396 402 465 466 477 490 492 548 597 631 642 661 673 757 767 776 778 804 813 852 864 879 889 929 955 959 963 979 982 991 1000 1004 1015 1052 1070 1110 1139 1152 1158 1161 1185 1190 1213 1221 1275 1283 1312 1317 1337 1338 1341 1346 1347 1384 1399 1405 1413 1413 1414 1427 1432 1433 1457 2704 2864 2877 2884 2890 2893 2925 2926 2936 2939 2953 2953 2959 2963 2982 2988 3001 3003 3014", "structure_Å": "Rh1 0.00 0.00 2.59; C2 4.35 -1.76 2.36; H3 4.11 -1.66 3.44; H4 4.16 -2.80 2.07; H5 5.43 -1.55 2.23; C6 3.50 -0.81 1.57; O7 2.12 -1.11 1.80; C8 3.92 0.57 1.41; H9 4.94 0.74 1.86; C10 3.11 1.80 1.45; C11 3.61 2.89 2.38; H12 3.44 2.58 3.43; H13 3.07 3.83 2.20; H14 4.69 3.07 2.25; O15 1.70 1.66 1.71; C16 -1.21 -1.56 3.23; H17 -0.99 -2.45 2.60; C18 -0.27 -1.26 4.26; H19 0.62 -1.89 4.33; C20 -0.67 -0.52 5.53; H21 -0.11 -0.93 6.39; H22 -1.74 -0.71 5.75; C23 -0.40 0.98 5.40; H24 -1.05 1.57 6.09; H25 0.64 1.19 5.71; C26 -0.57 1.46 3.98; H27 0.01 2.36 3.72; C28 -1.67 1.15 3.12; H29 -1.88 1.89 2.32; C30 -2.88 0.33 3.54; H31 -3.76 0.69 2.98; H32 -3.09 0.50 4.61; C33 -2.67 -1.17 3.24; H34 -3.23 -1.81 3.95; H35 -3.06 -1.39 2.24; Rh(s) -0.83 -0.22 0.01; Si(l) 1.30 -1.31 0.34; Si(l) 0.77 1.53 0.32; Rh(s) 3.86 -0.63 -0.50; Rh(s) 5.90 1.21 0.08; Rh(s) 3.35 2.09 -0.62"}}, "notes": ["Rh(acac)(cod)* is bound differently on the clean face (Rh to 5 Rh; C to 1 Rh (×4); O to 1 Rh (×2); H to 1 Rh), so the two faces' values are of unlike states.", "Rh(acac)(cod)* is taken as it lands from the gas, with no full bond from its Rh to the slab. A form with one may be much lower, and may be the one in which it lands on another face."], "run_times": ["a search for a fragment's layers with the learned potential PET-MAD (162 atoms): 6,352 s on 16 vCPUs (Intel Xeon).", "anneals by molecular dynamics, and relaxations with a learned potential, and not DFT (128 atoms): 90 s on one shared H100.", "relaxations with a learned potential, and not DFT (128 atoms): 1 s on one shared H100.", "rev-vdW-DF2 relaxation of a slab in our DFT code, 4 runs (128 atoms): 144 to 336 s each on 16 vCPUs (AMD EPYC, Intel Xeon).", "rev-vdW-DF2 single point on a slab in our DFT code, with a search for lower electronic states, 4 runs (128 to 163 atoms): 108 to 983 s each on 16 vCPUs (AMD EPYC, Intel Xeon).", "a search for a fragment's poses with the learned potential PET-MAD (163 atoms): 2,866 s on 16 vCPUs (AMD EPYC).", "a search for a step's saddles with the learned potential PET-MAD (163 atoms): 1,865 s on 16 vCPUs (AMD EPYC).", "rev-vdW-DF2 search for a saddle and its ends in our DFT code, with the learned potential PET-MAD choosing the steps, 2 runs (163 atoms): 13,062 to 31,251 s each on 16 vCPUs (Intel Xeon).", "r²SCAN+rVV10 single point on a slab in our DFT code, with a search for lower electronic states, 2 runs (128 to 163 atoms): 305 to 687 s each on 16 vCPUs (AMD EPYC, Intel Xeon).", "optB88-vdW single point on a slab in our DFT code, with a search for lower electronic states, 2 runs (128 to 163 atoms): 135 to 150 s each on 16 vCPUs (AMD EPYC, Intel Xeon).", "RPBE single point on a slab in our DFT code, with a search for lower electronic states, 2 runs (128 to 163 atoms): 189 to 199 s each on 16 vCPUs (Intel Xeon).", "rev-vdW-DF2 relaxation of a held top in our DFT code, with the learned potential PET-MAD choosing the steps, 2 runs (163 atoms): 315 to 327 s each on 16 vCPUs (Intel Xeon).", "rev-vdW-DF2 force constants of an adsorbate by finite differences in our DFT code, 6 runs (163 atoms): 2,011 to 4,627 s each on 16 vCPUs (AMD EPYC, Intel Xeon)."]}